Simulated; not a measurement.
{"formula": "MoNi4Pd", "space_group": "F-43m", "property": "magnetic moments under pressure", "method": {"name": "r²SCAN, from cells of slightly less and more volume with the shape and atoms relaxed, at 0 K", "program": "dft", "known_error": "In our tests of r²SCAN on three strongly magnetic metals, the net moment's fall with pressure was within 12% of the measured one in two of them, but three times too small in YFe₂, and in 29 crystals whose d ln m/d ln V was 1 or more, another meta-GGA found no magnetic order in half, and typically differed by a factor of two in the rest."}, "caution": "The crystal's structure or ground state is in some doubt; see the notes after the results.", "values": {"log_moment_slope_with_log_volume": 4.3, "hydrostatic_bulk_modulus_GPa": 241}, "structure": {"cell": {"a": 6.574}, "sites": [["Mo", "4a", 0, 0, 0], ["Ni", "16e", 0.625, 0.625, 0.625], ["Pd", "4c", 0.25, 0.25, 0.25]], "relaxed_in": "r²SCAN", "starting_structure": "a calculated one from the Alexandria database"}, "ground_state": {"method": "r²SCAN", "program": "dft", "energy_above_hull_meV_per_atom": 24, "magnetic_order": "ferromagnetic", "kind_of_order_is_decided_in_this_method": false}, "notes_on_the_results": {"notes": ["With 2% less and more volume (steps of 0.02 in ln V), and the shape and atoms relaxed, in the same magnetic order, the pressure changes by +5.07 and −4.58 GPa, which is a bulk modulus of 241 GPa.", "The integral of the spin density's size, which is 0.24 μB per atom, changes by −8.44% when squeezed and by +8.74% when stretched, so d ln m/d ln V is 4.30. The net moment changes by −0.099 and +0.103 μB per formula unit.", "The remaining notes are on the crystal's structure and ground state.", "The magnetic order is undecided, since the lowest states are too close to rank with confidence. DFT often gives a metal weak moments that the real one lacks, so this one's may not be real."]}, "run_times": {"this_property": ["r²SCAN relaxation in a fixed cell, 3 runs (6 atoms, 11×11×11 k-mesh, spin-polarised, 3 steps): 8 to 14 s each on 16 vCPUs, summing to 34 s."]}}